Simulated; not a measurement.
{"material": "amorphous Y₀.₆Mg₀.₄O₁.₃ on 4H-SiC", "family": "amorphous insulators on GaN and silicon carbide", "design": {"channel": "4H-SiC", "host": "Y", "guest": "Mg", "share": 0.4, "nitrogen": 0}, "what": "one periodic stack of amorphous Y₀.₆Mg₀.₄O₁.₃ and 4H-SiC(0001), with two interfaces", "formula": "Mg17Y26C120H24O68Si120", "method": "Quenched from the melt with the learned potential PET-MAD, and partly relaxed in r²SCAN with the channel's inner planes held. The barriers use this stack's line-up, HSE06 edges for the channel, and dielectric-dependent PBE0 edges for the vibrating glass. The channel is two mirrored halves, whose backs are capped with hydrogen and face each other across a gap.", "check_against_measurements": {"summary": "Barriers for holes were compared with 18 photoemission values from three groups, mostly of simple oxides on GaN. A change of insulator within one group's values was 0.63 eV off, against 1.03 eV for predicting no change, but among the metal oxides alone it was hardly better than predicting no change. Barriers for electrons failed the same check (1.6 eV off, no better than no change), and oxynitrides, the interface's own dipole and the other properties are unchecked.", "properties": {"barrier for holes": {"bar": "missed, with an error in a change of 0.63 eV, where 0.5 was allowed and predicting no change gives 1.03", "least_change_taken_as_resolved": "0.65 eV"}}, "failed": {"barrier for electrons": "an error in a change of 1.63 eV, against a bar of 0.50 and 1.60 for predicting no change"}}, "known_limit": "Against 12 measured cases on GaN and SiC, ten of this method's conduction edges were within about 0.8 eV, as often high as low. MgO's was about 3 eV too low, and that of an oxide of Al and Ti 1.5 eV too high. So a change in the barrier for electrons between insulators was no better than predicting none.", "caveats": ["By our own rule, a cell is partly crystallised if its cations' strongest Bragg peak is over half a perfect crystal's. Glassy ones have 0.15 to 0.4 of it, and some lie between.", "The hybrid's gaps of these glasses can miss those of real films by about 2 eV either way. Silica's is 9.9 eV against a measured 8.9 (Afanas'ev and Stesmans, 2000), and MgO's barriers on GaN are 2.3 eV for holes and 0.1 for electrons, against a measured 1.2 and 2.8 (Supardan and colleagues, 2019)."], "quench_ps": 13.8, "partly_crystallised": false, "strongest_bragg_peak_of_the_cations": 0.238, "barriers_ev": {"electrons": -0.669, "holes": 3.111}, "r2scan_gap_at_one_k_point_ev": 1.318, "largest_force_left_ev_angstrom": 0.077, "structure_from_learned_potential": {"lattice_angstrom": [[9.228, 5.328, 0.0], [-9.228, 5.328, 0.0], [0.0, 0.0, 46.583]], "sites_fractional": [["Si", 0.0094, 0.5074, 0.5888], ["Si", 0.1667, 0.8385, 0.5891], ["Si", 0.9974, 0.0024, 0.5876], ["Si", 0.1723, 0.3372, 0.5881], ["Si", 0.3369, 0.6718, 0.589], ["Si", 0.3334, 0.1656, 0.5886], ["Si", 0.4985, 0.5003, 0.5878], ["Si", 0.6658, 0.8377, 0.5861], ["Si", 0.5022, 0.0017, 0.5886], ["Si", 0.6676, 0.3357, 0.5896], ["Si", 0.8323, 0.6715, 0.5877], ["Si", 0.8405, 0.18, 0.5875], ["C", 0.1704, 0.6735, 0.5752], ["C", 0.3348, 0.0018, 0.5752], ["C", 0.1681, 0.1678, 0.5751], ["C", 0.3355, 0.5041, 0.5746], ["C", 0.5002, 0.8366, 0.5741], ["C", 0.5005, 0.3339, 0.5753], ["C", 0.6652, 0.6683, 0.5744], ["C", 0.8336, 0.0067, 0.5744], ["C", 0.6684, 0.1709, 0.5752], ["C", 0.8365, 0.5032, 0.5763], ["C", 0.9998, 0.8361, 0.5748], ["C", 0.0077, 0.3414, 0.5744], ["Si", 0.1673, 0.6679, 0.5346], ["Si", 0.3334, 0.0001, 0.5345], ["Si", 0.1671, 0.1668, 0.5343], ["Si", 0.3336, 0.5009, 0.5342], ["Si", 0.4995, 0.8338, 0.534], ["Si", 0.5, 0.333, 0.5345], ["Si", 0.6661, 0.6666, 0.5339], ["Si", 0.8333, 0.0014, 0.534], ["Si", 0.6667, 0.1673, 0.5345], ["Si", 0.8339, 0.5003, 0.5348], ["Si", 0.0001, 0.8336, 0.5342], ["Si", 0.0016, 0.335, 0.5341], ["C", 0.1667, 0.5, 0.5208], ["C", 0.3333, 0.8333, 0.5208], ["C", 0.1667, 1.0, 0.5208], ["C", 0.3333, 0.3333, 0.5208], ["C", 0.5, 0.6667, 0.5208], ["C", 0.5, 0.1667, 0.5208], ["C", 0.6667, 0.5, 0.5208], ["C", 0.8333, 0.8333, 0.5208], ["C", 0.6667, 1.0, 0.5208], ["C", 0.8333, 0.3333, 0.5208], ["C", 0.0, 0.6667, 0.5208], ["C", 0.0, 0.1667, 0.5208], ["Si", 0.1667, 0.5, 0.4802], ["Si", 0.3333, 0.8333, 0.4802], ["Si", 0.1667, 1.0, 0.4802], ["Si", 0.3333, 0.3333, 0.4802], ["Si", 0.5, 0.6667, 0.4802], ["Si", 0.5, 0.1667, 0.4802], ["Si", 0.6667, 0.5, 0.4802], ["Si", 0.8333, 0.8333, 0.4802], ["Si", 0.6667, 1.0, 0.4802], ["Si", 0.8333, 0.3333, 0.4802], ["Si", 0.0, 0.6667, 0.4802], ["Si", 0.0, 0.1667, 0.4802], ["C", 0.1667, 0.6667, 0.4666], ["C", 0.3333, 0.0, 0.4666], ["C", 0.1667, 0.1667, 0.4666], ["C", 0.3333, 0.5, 0.4666], ["C", 0.5, 0.8333, 0.4666], ["C", 0.5, 0.3333, 0.4666], ["C", 0.6667, 0.6667, 0.4666], ["C", 0.8333, 0.0, 0.4666], ["C", 0.6667, 0.1667, 0.4666], ["C", 0.8333, 0.5, 0.4666], ["C", 0.0, 0.8333, 0.4666], ["C", 0.0, 0.3333, 0.4666], ["Si", 0.1667, 0.6667, 0.4261], ["Si", 0.3333, 0.0, 0.4261], ["Si", 0.1667, 0.1667, 0.4261], ["Si", 0.3333, 0.5, 0.4261], ["Si", 0.5, 0.8333, 0.4261], ["Si", 0.5, 0.3333, 0.4261], ["Si", 0.6667, 0.6667, 0.4261], ["Si", 0.8333, 0.0, 0.4261], ["Si", 0.6667, 0.1667, 0.4261], ["Si", 0.8333, 0.5, 0.4261], ["Si", 0.0, 0.8333, 0.4261], ["Si", 0.0, 0.3333, 0.4261], ["C", 1.0, 0.5, 0.4127], ["C", 0.1667, 0.8333, 0.4127], ["C", 0.0, 0.0, 0.4127], ["C", 0.1667, 0.3333, 0.4127], ["C", 0.3333, 0.6667, 0.4127], ["C", 0.3333, 0.1667, 0.4127], ["C", 0.5, 0.5, 0.4127], ["C", 0.6667, 0.8333, 0.4127], ["C", 0.5, 1.0, 0.4127], ["C", 0.6667, 0.3333, 0.4127], ["C", 0.8333, 0.6667, 0.4127], ["C", 0.8333, 0.1667, 0.4127], ["Si", 1.0, 0.5, 0.3721], ["Si", 0.1667, 0.8333, 0.3721], ["Si", 0.0, 0.0, 0.3721], ["Si", 0.1667, 0.3333, 0.3721], ["Si", 0.3333, 0.6667, 0.3721], ["Si", 0.3333, 0.1667, 0.3721], ["Si", 0.5, 0.5, 0.3721], ["Si", 0.6667, 0.8333, 0.3721], ["Si", 0.5, 1.0, 0.3721], ["Si", 0.6667, 0.3333, 0.3721], ["Si", 0.8333, 0.6667, 0.3721], ["Si", 0.8333, 0.1667, 0.3721], ["C", 0.1667, 0.6667, 0.3585], ["C", 0.3333, 0.0, 0.3585], ["C", 0.1667, 0.1667, 0.3585], ["C", 0.3333, 0.5, 0.3585], ["C", 0.5, 0.8333, 0.3585], ["C", 0.5, 0.3333, 0.3585], ["C", 0.6667, 0.6667, 0.3585], ["C", 0.8333, 0.0, 0.3585], ["C", 0.6667, 0.1667, 0.3585], ["C", 0.8333, 0.5, 0.3585], ["C", 0.0, 0.8333, 0.3585], ["C", 0.0, 0.3333, 0.3585], ["H", 0.1667, 0.6667, 0.3356], ["H", 0.3333, 0.0, 0.3356], ["H", 0.1667, 0.1667, 0.3356], ["H", 0.3333, 0.5, 0.3356], ["H", 0.5, 0.8333, 0.3356], ["H", 0.5, 0.3333, 0.3356], ["H", 0.6667, 0.6667, 0.3356], ["H", 0.8333, 0.0, 0.3356], ["H", 0.6667, 0.1667, 0.3356], ["H", 0.8333, 0.5, 0.3356], ["H", 0.0, 0.8333, 0.3356], ["H", 0.0, 0.3333, 0.3356], ["Si", 0.9985, 0.4999, 0.9996], ["Si", 0.1662, 0.8356, 0.9988], ["Si", 0.9999, 0.0041, 0.9996], ["Si", 0.167, 0.3355, 0.0005], ["Si", 0.3322, 0.6706, 0.9986], ["Si", 0.3343, 0.1694, 1.0], ["Si", 0.4992, 0.501, 0.0004], ["Si", 0.6661, 0.8372, 0.9988], ["Si", 0.4998, 0.0004, 0.9993], ["Si", 0.6691, 0.3393, 0.0008], ["Si", 0.8344, 0.6693, 0.9994], ["Si", 0.8328, 0.169, 0.9981], ["C", 0.1652, 0.6688, 0.0126], ["C", 0.3328, 0.0009, 0.013], ["C", 0.1676, 0.1687, 0.0136], ["C", 0.3333, 0.5034, 0.0134], ["C", 0.4998, 0.8347, 0.013], ["C", 0.4997, 0.335, 0.0138], ["C", 0.6676, 0.6697, 0.0128], ["C", 0.8327, 0.0031, 0.0126], ["C", 0.6673, 0.1687, 0.013], ["C", 0.8351, 0.5046, 0.0139], ["C", 0.0002, 0.8363, 0.0128], ["C", 0.9987, 0.3336, 0.0131], ["Si", 0.1665, 0.6672, 0.0535], ["Si", 0.3331, 0.9999, 0.0537], ["Si", 0.1669, 0.1669, 0.054], ["Si", 0.3333, 0.5008, 0.0538], ["Si", 0.5, 0.8335, 0.0536], ["Si", 0.4997, 0.3334, 0.0542], ["Si", 0.667, 0.6675, 0.0537], ["Si", 0.833, 0.0007, 0.0535], ["Si", 0.667, 0.1667, 0.0536], ["Si", 0.8338, 0.501, 0.0541], ["Si", 0.0001, 0.8338, 0.0536], ["Si", 0.9993, 0.333, 0.0538], ["C", 0.1667, 0.5, 0.0674], ["C", 0.3333, 0.8333, 0.0674], ["C", 0.1667, 1.0, 0.0674], ["C", 0.3333, 0.3333, 0.0674], ["C", 0.5, 0.6667, 0.0674], ["C", 0.5, 0.1667, 0.0674], ["C", 0.6667, 0.5, 0.0674], ["C", 0.8333, 0.8333, 0.0674], ["C", 0.6667, 1.0, 0.0674], ["C", 0.8333, 0.3333, 0.0674], ["C", 0.0, 0.6667, 0.0674], ["C", 0.0, 0.1667, 0.0674], ["Si", 0.1667, 0.5, 0.1081], ["Si", 0.3333, 0.8333, 0.1081], ["Si", 0.1667, 1.0, 0.1081], ["Si", 0.3333, 0.3333, 0.1081], ["Si", 0.5, 0.6667, 0.1081], ["Si", 0.5, 0.1667, 0.1081], ["Si", 0.6667, 0.5, 0.1081], ["Si", 0.8333, 0.8333, 0.1081], ["Si", 0.6667, 1.0, 0.1081], ["Si", 0.8333, 0.3333, 0.1081], ["Si", 0.0, 0.6667, 0.1081], ["Si", 0.0, 0.1667, 0.1081], ["C", 0.1667, 0.6667, 0.1216], ["C", 0.3333, 0.0, 0.1216], ["C", 0.1667, 0.1667, 0.1216], ["C", 0.3333, 0.5, 0.1216], ["C", 0.5, 0.8333, 0.1216], ["C", 0.5, 0.3333, 0.1216], ["C", 0.6667, 0.6667, 0.1216], ["C", 0.8333, 0.0, 0.1216], ["C", 0.6667, 0.1667, 0.1216], ["C", 0.8333, 0.5, 0.1216], ["C", 0.0, 0.8333, 0.1216], ["C", 0.0, 0.3333, 0.1216], ["Si", 0.1667, 0.6667, 0.1622], ["Si", 0.3333, 0.0, 0.1622], ["Si", 0.1667, 0.1667, 0.1622], ["Si", 0.3333, 0.5, 0.1622], ["Si", 0.5, 0.8333, 0.1622], ["Si", 0.5, 0.3333, 0.1622], ["Si", 0.6667, 0.6667, 0.1622], ["Si", 0.8333, 0.0, 0.1622], ["Si", 0.6667, 0.1667, 0.1622], ["Si", 0.8333, 0.5, 0.1622], ["Si", 0.0, 0.8333, 0.1622], ["Si", 0.0, 0.3333, 0.1622], ["C", 1.0, 0.5, 0.1756], ["C", 0.1667, 0.8333, 0.1756], ["C", 0.0, 0.0, 0.1756], ["C", 0.1667, 0.3333, 0.1756], ["C", 0.3333, 0.6667, 0.1756], ["C", 0.3333, 0.1667, 0.1756], ["C", 0.5, 0.5, 0.1756], ["C", 0.6667, 0.8333, 0.1756], ["C", 0.5, 1.0, 0.1756], ["C", 0.6667, 0.3333, 0.1756], ["C", 0.8333, 0.6667, 0.1756], ["C", 0.8333, 0.1667, 0.1756], ["Si", 1.0, 0.5, 0.2162], ["Si", 0.1667, 0.8333, 0.2162], ["Si", 0.0, 0.0, 0.2162], ["Si", 0.1667, 0.3333, 0.2162], ["Si", 0.3333, 0.6667, 0.2162], ["Si", 0.3333, 0.1667, 0.2162], ["Si", 0.5, 0.5, 0.2162], ["Si", 0.6667, 0.8333, 0.2162], ["Si", 0.5, 1.0, 0.2162], ["Si", 0.6667, 0.3333, 0.2162], ["Si", 0.8333, 0.6667, 0.2162], ["Si", 0.8333, 0.1667, 0.2162], ["C", 0.1667, 0.6667, 0.2297], ["C", 0.3333, 0.0, 0.2297], ["C", 0.1667, 0.1667, 0.2297], ["C", 0.3333, 0.5, 0.2297], ["C", 0.5, 0.8333, 0.2297], ["C", 0.5, 0.3333, 0.2297], ["C", 0.6667, 0.6667, 0.2297], ["C", 0.8333, 0.0, 0.2297], ["C", 0.6667, 0.1667, 0.2297], ["C", 0.8333, 0.5, 0.2297], ["C", 0.0, 0.8333, 0.2297], ["C", 0.0, 0.3333, 0.2297], ["H", 0.1667, 0.6667, 0.2527], ["H", 0.3333, 0.0, 0.2527], ["H", 0.1667, 0.1667, 0.2527], ["H", 0.3333, 0.5, 0.2527], ["H", 0.5, 0.8333, 0.2527], ["H", 0.5, 0.3333, 0.2527], ["H", 0.6667, 0.6667, 0.2527], ["H", 0.8333, 0.0, 0.2527], ["H", 0.6667, 0.1667, 0.2527], ["H", 0.8333, 0.5, 0.2527], ["H", 0.0, 0.8333, 0.2527], ["H", 0.0, 0.3333, 0.2527], ["Mg", 0.2809, 0.0696, 0.7853], ["O", 0.8188, 0.6729, 0.623], ["O", 0.5565, 0.6693, 0.7853], ["O", 0.3348, 0.1636, 0.6248], ["O", 0.5412, 0.9124, 0.8041], ["Mg", 0.7301, 0.6927, 0.8166], ["Y", 0.7175, 0.9297, 0.7771], ["O", 0.1571, 0.838, 0.963], ["O", 0.5472, 0.6469, 0.9126], ["O", 0.8327, 0.029, 0.9047], ["O", 0.3778, 0.4347, 0.8405], ["O", 0.2266, 0.5645, 0.682], ["Y", 0.0182, 0.1802, 0.9329], ["O", 0.5021, 0.0042, 0.9644], ["O", 0.6364, 0.2612, 0.7209], ["Y", 0.6282, 0.9692, 0.9277], ["Y", 0.8787, 0.4158, 0.7227], ["O", 0.243, 0.5107, 0.7779], ["O", 0.8345, 0.8535, 0.6749], ["O", 0.1257, 0.3184, 0.7281], ["O", 0.786, 0.5521, 0.7327], ["O", 0.1423, 0.1538, 0.78], ["Y", 0.3361, 0.5115, 0.9385], ["Y", 0.9284, 0.9185, 0.8822], ["O", 0.6875, 0.2416, 0.8455], ["Mg", 0.3388, 0.3276, 0.6444], ["O", 0.0194, 0.7261, 0.6762], ["Y", 0.9629, 0.6091, 0.7845], ["O", 0.6663, 0.8381, 0.9635], ["O", 0.3664, 0.0781, 0.7465], ["O", 0.9821, 0.9973, 0.6223], ["Mg", 0.4036, 0.7312, 0.7845], ["Y", 0.3861, 0.4315, 0.7945], ["Y", 0.856, 0.5229, 0.6508], ["O", 0.8172, 0.112, 0.747], ["Mg", 0.8584, 0.718, 0.7036], ["O", 0.7921, 0.8235, 0.7387], ["Y", 0.0624, 0.3674, 0.6572], ["O", 0.1208, 0.0631, 0.9095], ["O", 0.8555, 0.3677, 0.7737], ["Mg", 0.1704, 0.0119, 0.946], ["O", 0.5035, 0.0037, 0.6237], ["Mg", 0.5478, 0.328, 0.8394], ["O", 0.445, 0.2365, 0.8742], ["O", 0.6913, 0.0196, 0.6883], ["Mg", 0.001, 0.0576, 0.8142], ["O", 0.8335, 0.67, 0.9635], ["O", 0.3962, 0.2797, 0.6827], ["Mg", 0.2266, 0.8474, 0.7425], ["Mg", 0.9929, 0.9153, 0.76], ["Mg", 0.8114, 0.3289, 0.9412], ["O", 0.6653, 0.3355, 0.6252], ["Mg", 0.8443, 0.3147, 0.8176], ["O", 0.087, 0.616, 0.7398], ["Y", 0.6116, 0.3218, 0.7668], ["O", 0.9629, 0.5235, 0.8264], ["O", 0.5009, 0.5039, 0.9653], ["O", 0.672, 0.3458, 0.9661], ["O", 0.6386, 0.1793, 0.9194], ["Mg", 0.6712, 0.6249, 0.7556], ["O", 0.8352, 0.1723, 0.9621], ["Y", 0.4972, 0.152, 0.6529], ["Y", 0.2548, 0.5675, 0.728], ["Y", 0.9931, 0.6563, 0.9356], ["O", 0.3269, 0.6718, 0.9638], ["Y", 0.2529, 0.7545, 0.6562], ["O", 0.378, 0.9614, 0.6827], ["Y", 0.2472, 0.2359, 0.8751], ["O", 0.9401, 0.7269, 0.8934], ["O", 0.1628, 0.848, 0.6244], ["O", 0.1871, 0.339, 0.6231], ["Y", 0.8861, 0.0311, 0.7105], ["O", 0.6972, 0.548, 0.6788], ["O", 0.0759, 0.9854, 0.7194], ["O", 0.9844, 0.4907, 0.9647], ["O", 0.86, 0.2072, 0.6223], ["O", 0.8744, 0.1438, 0.809], ["Y", 0.5349, 0.021, 0.7179], ["O", 0.1687, 0.3362, 0.9655], ["Y", 0.6449, 0.6704, 0.6496], ["O", 0.0197, 0.1498, 0.6724], ["Y", 0.2645, 0.2023, 0.7237], ["O", 0.3384, 0.1662, 0.9644], ["Mg", 0.5593, 0.1494, 0.8824], ["O", 0.5357, 0.9514, 0.8812], ["O", 0.4811, 0.4147, 0.7447], ["Y", 0.6609, 0.9969, 0.8444], ["O", 0.7289, 0.5442, 0.7891], ["O", 0.3418, 0.6796, 0.6236], ["O", 0.6812, 0.5403, 0.8495], ["O", 0.7124, 0.8168, 0.8491], ["O", 0.0097, 0.0159, 0.9646], ["Mg", 0.513, 0.181, 0.9488], ["Y", 0.8667, 0.5279, 0.8687], ["O", 0.1994, 0.36, 0.9055], ["Y", 0.5407, 0.6138, 0.8682], ["O", 0.8862, 0.3766, 0.6787], ["Mg", 0.5812, 0.407, 0.7068], ["O", 0.905, 0.4611, 0.9087], ["O", 0.0251, 0.5155, 0.6244], ["O", 0.6629, 0.8387, 0.6213], ["O", 0.492, 0.4922, 0.6233], ["O", 0.3996, 0.8054, 0.7436], ["O", 0.125, 0.855, 0.7771], ["Mg", 0.6648, 0.6695, 0.9471], ["O", 0.0762, 0.0628, 0.85], ["Y", 0.8003, 0.0237, 0.6477], ["Y", 0.0635, 0.939, 0.6588], ["Y", 0.0226, 0.2811, 0.7703], ["O", 0.4483, 0.2533, 0.8009], ["O", 0.8726, 0.8735, 0.7955]]}, "structure_after_r2scan": {"lattice_angstrom": [[9.228, 5.328, 0.0], [-9.228, 5.328, 0.0], [0.0, 0.0, 46.583]], "sites_fractional": [["Si", 0.0085, 0.5047, 0.5891], ["Si", 0.1662, 0.836, 0.589], ["Si", 0.996, 0.0002, 0.5877], ["Si", 0.1712, 0.3344, 0.5882], ["Si", 0.3361, 0.6691, 0.5892], ["Si", 0.332, 0.1629, 0.5882], ["Si", 0.4968, 0.4971, 0.5877], ["Si", 0.6647, 0.8349, 0.5864], ["Si", 0.5024, 0.9992, 0.5884], ["Si", 0.665, 0.3316, 0.5894], ["Si", 0.8321, 0.6695, 0.5881], ["Si", 0.839, 0.1767, 0.5878], ["C", 0.1694, 0.6708, 0.5754], ["C", 0.3344, 0.9994, 0.5752], ["C", 0.1666, 0.1655, 0.5751], ["C", 0.3343, 0.5017, 0.5747], ["C", 0.4995, 0.8338, 0.5742], ["C", 0.4992, 0.3315, 0.5752], ["C", 0.6649, 0.6659, 0.5747], ["C", 0.8324, 0.0041, 0.5745], ["C", 0.668, 0.1687, 0.5751], ["C", 0.8352, 0.5007, 0.5768], ["C", 0.9993, 0.8343, 0.575], ["C", 0.0064, 0.3387, 0.5747], ["Si", 0.1672, 0.6674, 0.5346], ["Si", 0.3334, 0.9996, 0.5345], ["Si", 0.1668, 0.1664, 0.5344], ["Si", 0.3333, 0.5005, 0.5343], ["Si", 0.4994, 0.8333, 0.534], ["Si", 0.4997, 0.3326, 0.5344], ["Si", 0.666, 0.6662, 0.5341], ["Si", 0.833, 0.001, 0.5341], ["Si", 0.6667, 0.1669, 0.5345], ["Si", 0.8338, 0.4999, 0.535], ["Si", 1.0, 0.8333, 0.5343], ["Si", 0.0015, 0.3347, 0.5342], ["C", 0.1667, 0.5, 0.5208], ["C", 0.3333, 0.8333, 0.5208], ["C", 0.1667, 1.0, 0.5208], ["C", 0.3333, 0.3333, 0.5208], ["C", 0.5, 0.6667, 0.5208], ["C", 0.5, 0.1667, 0.5208], ["C", 0.6667, 0.5, 0.5208], ["C", 0.8333, 0.8333, 0.5208], ["C", 0.6667, 1.0, 0.5208], ["C", 0.8333, 0.3333, 0.5208], ["C", 0.0, 0.6667, 0.5208], ["C", 0.0, 0.1667, 0.5208], ["Si", 0.1667, 0.5, 0.4802], ["Si", 0.3333, 0.8333, 0.4802], ["Si", 0.1667, 1.0, 0.4802], ["Si", 0.3333, 0.3333, 0.4802], ["Si", 0.5, 0.6667, 0.4802], ["Si", 0.5, 0.1667, 0.4802], ["Si", 0.6667, 0.5, 0.4802], ["Si", 0.8333, 0.8333, 0.4802], ["Si", 0.6667, 1.0, 0.4802], ["Si", 0.8333, 0.3333, 0.4802], ["Si", 0.0, 0.6667, 0.4802], ["Si", 0.0, 0.1667, 0.4802], ["C", 0.1667, 0.6667, 0.4666], ["C", 0.3333, 0.0, 0.4666], ["C", 0.1667, 0.1667, 0.4666], ["C", 0.3333, 0.5, 0.4666], ["C", 0.5, 0.8333, 0.4666], ["C", 0.5, 0.3333, 0.4666], ["C", 0.6667, 0.6667, 0.4666], ["C", 0.8333, 0.0, 0.4666], ["C", 0.6667, 0.1667, 0.4666], ["C", 0.8333, 0.5, 0.4666], ["C", 0.0, 0.8333, 0.4666], ["C", 0.0, 0.3333, 0.4666], ["Si", 0.1667, 0.6667, 0.4261], ["Si", 0.3333, 0.0, 0.4261], ["Si", 0.1667, 0.1667, 0.4261], ["Si", 0.3333, 0.5, 0.4261], ["Si", 0.5, 0.8333, 0.4261], ["Si", 0.5, 0.3333, 0.4261], ["Si", 0.6667, 0.6667, 0.4261], ["Si", 0.8333, 0.0, 0.4261], ["Si", 0.6667, 0.1667, 0.4261], ["Si", 0.8333, 0.5, 0.4261], ["Si", 0.0, 0.8333, 0.4261], ["Si", 0.0, 0.3333, 0.4261], ["C", 1.0, 0.5, 0.4127], ["C", 0.1667, 0.8333, 0.4127], ["C", 0.0, 0.0, 0.4127], ["C", 0.1667, 0.3333, 0.4127], ["C", 0.3333, 0.6667, 0.4127], ["C", 0.3333, 0.1667, 0.4127], ["C", 0.5, 0.5, 0.4127], ["C", 0.6667, 0.8333, 0.4127], ["C", 0.5, 1.0, 0.4127], ["C", 0.6667, 0.3333, 0.4127], ["C", 0.8333, 0.6667, 0.4127], ["C", 0.8333, 0.1667, 0.4127], ["Si", 1.0, 0.5, 0.3721], ["Si", 0.1667, 0.8333, 0.3721], ["Si", 0.0, 0.0, 0.3721], ["Si", 0.1667, 0.3333, 0.3721], ["Si", 0.3333, 0.6667, 0.3721], ["Si", 0.3333, 0.1667, 0.3721], ["Si", 0.5, 0.5, 0.3721], ["Si", 0.6667, 0.8333, 0.3721], ["Si", 0.5, 1.0, 0.3721], ["Si", 0.6667, 0.3333, 0.3721], ["Si", 0.8333, 0.6667, 0.3721], ["Si", 0.8333, 0.1667, 0.3721], ["C", 0.1667, 0.6667, 0.3585], ["C", 0.3333, 0.0, 0.3585], ["C", 0.1667, 0.1667, 0.3585], ["C", 0.3333, 0.5, 0.3585], ["C", 0.5, 0.8333, 0.3585], ["C", 0.5, 0.3333, 0.3585], ["C", 0.6667, 0.6667, 0.3585], ["C", 0.8333, 0.0, 0.3585], ["C", 0.6667, 0.1667, 0.3585], ["C", 0.8333, 0.5, 0.3585], ["C", 0.0, 0.8333, 0.3585], ["C", 0.0, 0.3333, 0.3585], ["H", 0.1667, 0.6667, 0.3356], ["H", 0.3333, 0.0, 0.3356], ["H", 0.1667, 0.1667, 0.3356], ["H", 0.3333, 0.5, 0.3356], ["H", 0.5, 0.8333, 0.3356], ["H", 0.5, 0.3333, 0.3356], ["H", 0.6667, 0.6667, 0.3356], ["H", 0.8333, 0.0, 0.3356], ["H", 0.6667, 0.1667, 0.3356], ["H", 0.8333, 0.5, 0.3356], ["H", 0.0, 0.8333, 0.3356], ["H", 0.0, 0.3333, 0.3356], ["Si", 0.9976, 0.4971, 0.0003], ["Si", 0.1655, 0.8323, 0.9993], ["Si", 0.9988, 0.0014, 0.0002], ["Si", 0.1657, 0.3327, 0.0007], ["Si", 0.3317, 0.6676, 0.9987], ["Si", 0.3336, 0.1669, 0.0003], ["Si", 0.498, 0.4977, 0.0008], ["Si", 0.6654, 0.8341, 0.9993], ["Si", 0.499, 0.9977, 0.9998], ["Si", 0.6682, 0.3367, 0.001], ["Si", 0.834, 0.6665, 0.9998], ["Si", 0.8322, 0.1658, 0.9987], ["C", 0.1651, 0.6661, 0.0127], ["C", 0.3321, 0.9985, 0.0131], ["C", 0.1669, 0.1666, 0.0137], ["C", 0.3322, 0.5007, 0.0134], ["C", 0.499, 0.8323, 0.0131], ["C", 0.4991, 0.3326, 0.0139], ["C", 0.6668, 0.667, 0.0128], ["C", 0.8318, 0.0001, 0.0129], ["C", 0.6667, 0.1666, 0.0131], ["C", 0.8342, 0.5018, 0.014], ["C", 0.9996, 0.8339, 0.0129], ["C", 0.9981, 0.3311, 0.0133], ["Si", 0.1665, 0.6667, 0.0536], ["Si", 0.3329, 0.9994, 0.0538], ["Si", 0.1669, 0.1666, 0.054], ["Si", 0.333, 0.5004, 0.0539], ["Si", 0.4997, 0.833, 0.0537], ["Si", 0.4995, 0.3329, 0.0542], ["Si", 0.6669, 0.6669, 0.0537], ["Si", 0.8329, 0.0002, 0.0537], ["Si", 0.667, 0.1664, 0.0537], ["Si", 0.8336, 0.5006, 0.0542], ["Si", 0.9999, 0.8333, 0.0537], ["Si", 0.9992, 0.3326, 0.0539], ["C", 0.1667, 0.5, 0.0674], ["C", 0.3333, 0.8333, 0.0674], ["C", 0.1667, 1.0, 0.0674], ["C", 0.3333, 0.3333, 0.0674], ["C", 0.5, 0.6667, 0.0674], ["C", 0.5, 0.1667, 0.0674], ["C", 0.6667, 0.5, 0.0674], ["C", 0.8333, 0.8333, 0.0674], ["C", 0.6667, 1.0, 0.0674], ["C", 0.8333, 0.3333, 0.0674], ["C", 0.0, 0.6667, 0.0674], ["C", 0.0, 0.1667, 0.0674], ["Si", 0.1667, 0.5, 0.1081], ["Si", 0.3333, 0.8333, 0.1081], ["Si", 0.1667, 1.0, 0.1081], ["Si", 0.3333, 0.3333, 0.1081], ["Si", 0.5, 0.6667, 0.1081], ["Si", 0.5, 0.1667, 0.1081], ["Si", 0.6667, 0.5, 0.1081], ["Si", 0.8333, 0.8333, 0.1081], ["Si", 0.6667, 1.0, 0.1081], ["Si", 0.8333, 0.3333, 0.1081], ["Si", 0.0, 0.6667, 0.1081], ["Si", 0.0, 0.1667, 0.1081], ["C", 0.1667, 0.6667, 0.1216], ["C", 0.3333, 0.0, 0.1216], ["C", 0.1667, 0.1667, 0.1216], ["C", 0.3333, 0.5, 0.1216], ["C", 0.5, 0.8333, 0.1216], ["C", 0.5, 0.3333, 0.1216], ["C", 0.6667, 0.6667, 0.1216], ["C", 0.8333, 0.0, 0.1216], ["C", 0.6667, 0.1667, 0.1216], ["C", 0.8333, 0.5, 0.1216], ["C", 0.0, 0.8333, 0.1216], ["C", 0.0, 0.3333, 0.1216], ["Si", 0.1667, 0.6667, 0.1622], ["Si", 0.3333, 0.0, 0.1622], ["Si", 0.1667, 0.1667, 0.1622], ["Si", 0.3333, 0.5, 0.1622], ["Si", 0.5, 0.8333, 0.1622], ["Si", 0.5, 0.3333, 0.1622], ["Si", 0.6667, 0.6667, 0.1622], ["Si", 0.8333, 0.0, 0.1622], ["Si", 0.6667, 0.1667, 0.1622], ["Si", 0.8333, 0.5, 0.1622], ["Si", 0.0, 0.8333, 0.1622], ["Si", 0.0, 0.3333, 0.1622], ["C", 1.0, 0.5, 0.1756], ["C", 0.1667, 0.8333, 0.1756], ["C", 0.0, 0.0, 0.1756], ["C", 0.1667, 0.3333, 0.1756], ["C", 0.3333, 0.6667, 0.1756], ["C", 0.3333, 0.1667, 0.1756], ["C", 0.5, 0.5, 0.1756], ["C", 0.6667, 0.8333, 0.1756], ["C", 0.5, 1.0, 0.1756], ["C", 0.6667, 0.3333, 0.1756], ["C", 0.8333, 0.6667, 0.1756], ["C", 0.8333, 0.1667, 0.1756], ["Si", 1.0, 0.5, 0.2162], ["Si", 0.1667, 0.8333, 0.2162], ["Si", 0.0, 0.0, 0.2162], ["Si", 0.1667, 0.3333, 0.2162], ["Si", 0.3333, 0.6667, 0.2162], ["Si", 0.3333, 0.1667, 0.2162], ["Si", 0.5, 0.5, 0.2162], ["Si", 0.6667, 0.8333, 0.2162], ["Si", 0.5, 1.0, 0.2162], ["Si", 0.6667, 0.3333, 0.2162], ["Si", 0.8333, 0.6667, 0.2162], ["Si", 0.8333, 0.1667, 0.2162], ["C", 0.1667, 0.6667, 0.2297], ["C", 0.3333, 0.0, 0.2297], ["C", 0.1667, 0.1667, 0.2297], ["C", 0.3333, 0.5, 0.2297], ["C", 0.5, 0.8333, 0.2297], ["C", 0.5, 0.3333, 0.2297], ["C", 0.6667, 0.6667, 0.2297], ["C", 0.8333, 0.0, 0.2297], ["C", 0.6667, 0.1667, 0.2297], ["C", 0.8333, 0.5, 0.2297], ["C", 0.0, 0.8333, 0.2297], ["C", 0.0, 0.3333, 0.2297], ["H", 0.1667, 0.6667, 0.2527], ["H", 0.3333, 0.0, 0.2527], ["H", 0.1667, 0.1667, 0.2527], ["H", 0.3333, 0.5, 0.2527], ["H", 0.5, 0.8333, 0.2527], ["H", 0.5, 0.3333, 0.2527], ["H", 0.6667, 0.6667, 0.2527], ["H", 0.8333, 0.0, 0.2527], ["H", 0.6667, 0.1667, 0.2527], ["H", 0.8333, 0.5, 0.2527], ["H", 0.0, 0.8333, 0.2527], ["H", 0.0, 0.3333, 0.2527], ["Mg", 0.2774, 0.0535, 0.786], ["O", 0.8213, 0.6718, 0.6237], ["O", 0.5525, 0.6462, 0.7867], ["O", 0.3321, 0.1576, 0.6243], ["O", 0.5369, 0.8887, 0.8061], ["Mg", 0.7254, 0.673, 0.8167], ["Y", 0.7128, 0.9107, 0.7787], ["O", 0.1559, 0.832, 0.9634], ["O", 0.5481, 0.6347, 0.9127], ["O", 0.8281, 0.0178, 0.9046], ["O", 0.3741, 0.4148, 0.8409], ["O", 0.2203, 0.5502, 0.6829], ["Y", 0.0149, 0.1721, 0.9334], ["O", 0.5008, 0.0003, 0.9647], ["O", 0.631, 0.2418, 0.7212], ["Y", 0.6256, 0.9614, 0.9294], ["Y", 0.874, 0.4006, 0.7225], ["O", 0.2372, 0.495, 0.7793], ["O", 0.8277, 0.8398, 0.6753], ["O", 0.1275, 0.3053, 0.7297], ["O", 0.7758, 0.5304, 0.7318], ["O", 0.153, 0.1551, 0.7832], ["Y", 0.3341, 0.5032, 0.9388], ["Y", 0.9237, 0.9034, 0.8835], ["O", 0.683, 0.2207, 0.8468], ["Mg", 0.3368, 0.3203, 0.6443], ["O", 0.0102, 0.7093, 0.6763], ["Y", 0.9635, 0.5875, 0.7861], ["O", 0.6655, 0.8326, 0.9639], ["O", 0.3608, 0.0571, 0.7474], ["O", 0.9783, 0.9943, 0.6225], ["Mg", 0.4001, 0.708, 0.7859], ["Y", 0.373, 0.4032, 0.7952], ["Y", 0.8461, 0.5088, 0.6501], ["O", 0.82, 0.0921, 0.7488], ["Mg", 0.8455, 0.6974, 0.7032], ["O", 0.7825, 0.7993, 0.739], ["Y", 0.0556, 0.3556, 0.6569], ["O", 0.1156, 0.0488, 0.9102], ["O", 0.85, 0.3475, 0.7743], ["Mg", 0.1678, 0.0057, 0.9473], ["O", 0.5075, 0.0003, 0.6235], ["Mg", 0.5457, 0.3085, 0.8401], ["O", 0.4434, 0.2253, 0.8756], ["O", 0.6829, 0.0005, 0.6895], ["Mg", 0.9998, 0.0423, 0.815], ["O", 0.8341, 0.6656, 0.9637], ["O", 0.3893, 0.266, 0.6831], ["Mg", 0.2232, 0.828, 0.7445], ["Mg", 0.9806, 0.8848, 0.76], ["Mg", 0.8107, 0.3223, 0.9423], ["O", 0.6584, 0.3262, 0.6252], ["Mg", 0.8391, 0.2933, 0.8189], ["O", 0.0814, 0.5956, 0.7411], ["Y", 0.6101, 0.3048, 0.767], ["O", 0.9626, 0.5011, 0.8276], ["O", 0.4986, 0.4985, 0.9657], ["O", 0.6701, 0.3411, 0.9662], ["O", 0.6389, 0.1725, 0.9199], ["Mg", 0.6634, 0.6025, 0.7561], ["O", 0.834, 0.1654, 0.9625], ["Y", 0.4886, 0.1403, 0.6521], ["Y", 0.2508, 0.5506, 0.7289], ["Y", 0.9941, 0.6496, 0.9365], ["O", 0.3281, 0.6661, 0.9637], ["Y", 0.24, 0.7367, 0.6561], ["O", 0.3685, 0.9464, 0.6822], ["Y", 0.2422, 0.2189, 0.8759], ["O", 0.9317, 0.7092, 0.8938], ["O", 0.1609, 0.8419, 0.6245], ["O", 0.1844, 0.3333, 0.6234], ["Y", 0.8785, 0.0114, 0.711], ["O", 0.6861, 0.5331, 0.6782], ["O", 0.0694, 0.9733, 0.7219], ["O", 0.983, 0.4867, 0.9653], ["O", 0.8569, 0.2011, 0.6228], ["O", 0.8712, 0.1264, 0.8103], ["Y", 0.5217, 0.0018, 0.7174], ["O", 0.1655, 0.3309, 0.9655], ["Y", 0.6406, 0.6628, 0.6492], ["O", 0.0096, 0.1397, 0.6735], ["Y", 0.2608, 0.1875, 0.7242], ["O", 0.337, 0.1622, 0.9646], ["Mg", 0.5554, 0.135, 0.8832], ["O", 0.5274, 0.9364, 0.8825], ["O", 0.4755, 0.3948, 0.7454], ["Y", 0.6565, 0.9761, 0.8469], ["O", 0.7337, 0.53, 0.7888], ["O", 0.3399, 0.6739, 0.624], ["O", 0.681, 0.5198, 0.8496], ["O", 0.7083, 0.7965, 0.85], ["O", 0.0072, 0.0119, 0.965], ["Mg", 0.5116, 0.1764, 0.9489], ["Y", 0.8678, 0.5108, 0.8699], ["O", 0.1997, 0.3482, 0.9055], ["Y", 0.5405, 0.5907, 0.8691], ["O", 0.878, 0.3645, 0.6785], ["Mg", 0.5775, 0.3906, 0.707], ["O", 0.9111, 0.4501, 0.9095], ["O", 0.0243, 0.5119, 0.625], ["O", 0.6611, 0.8337, 0.6216], ["O", 0.4899, 0.4859, 0.6233], ["O", 0.3954, 0.7873, 0.7448], ["O", 0.1195, 0.8359, 0.7783], ["Mg", 0.6635, 0.6627, 0.9479], ["O", 0.0708, 0.045, 0.8511], ["Y", 0.7935, 0.0171, 0.6483], ["Y", 0.0513, 0.9192, 0.6572], ["Y", 0.0189, 0.2648, 0.7713], ["O", 0.4502, 0.2339, 0.8016], ["O", 0.8708, 0.8587, 0.7961]]}, "definitions": "The barrier for holes is the channel's valence edge less the insulator's, and that for electrons is the insulator's conduction edge less the channel's. By our own rule, the glass's valence edge passes over one filled level for every 20 anions, which in oxides usually puts it 0.2 to 0.7 eV under the highest, and with nitrogen can put it further. Its conduction edge passes over up to as many empty levels that are spread over fewer than ten atoms.", "run_times": ["r²SCAN and HSE06 on the channel's crystal (8 atoms): 8 s on 16 vCPUs (Intel Xeon).", "melt, quench and vibrations of the glass with PET-MAD, 6 runs (108 atoms): 1,832 to 1,926 s each on 4 vCPUs (AMD EPYC).", "r²SCAN relaxation of the glass in the DFT code, 6 runs (108 atoms): 109 to 269 s each on 16 vCPUs (AMD EPYC, Intel Xeon).", "levels of the glass in the DFT code, once with HSE06 and twice with dielectric-dependent PBE0, 6 runs (108 atoms): 342 to 834 s each on 16 vCPUs (AMD EPYC, Intel Xeon).", "melt and quench of the insulator on the channel with PET-MAD, 10 runs (279 atoms): 917 to 1,557 s each on 16 vCPUs (AMD EPYC, Intel Xeon).", "r²SCAN relaxation of the stack in the DFT code, 10 runs (375 atoms): 253 to 888 s each on 16 vCPUs (AMD EPYC, Intel Xeon)."]}